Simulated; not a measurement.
{"formula": "Y2IrAu3Al4", "space_group": "P-4m2", "property": "plasma frequency and Fermi velocity", "method": {"name": "r²SCAN", "program": "The DFT code and BoltzTraP2 26.3.1", "known_error": "In our tests on 28 metals, its plasma frequencies missed the measured ones by 13% in the median and were mostly too high, most of all in the magnets Fe and FeSn, at 1.7 and 2.6 times the measured."}, "notes": ["BoltzTraP2 interpolated the bands from 702 irreducible k-points. The sums over the Fermi surface are at 300 K, without spin–orbit coupling. The plasma frequency is Drude's, unscreened. All electrons are taken to have one mean free path λ, which isn't calculated. Correlations that make electrons heavier are left out."], "values": {"plasma_frequency_eV": 4.34, "rms_fermi_velocity_1e5_m_per_s": 5.17, "resistivity_times_mean_free_path_1e-16_ohm_m2": 14.3, "lowest_plasma_frequency_eV": 3.01, "highest_plasma_frequency_eV": 4.87, "resistivity_times_mean_free_path_along_best_axis_1e-16_ohm_m2": 11.2, "resistivity_times_mean_free_path_along_worst_axis_1e-16_ohm_m2": 31.9}, "structure": {"cell": {"a": 4.22, "c": 10.61}, "sites": [["Y", "2g", 0, 0.5, 0.2455], ["Ir", "1a", 0, 0, 0], ["Au", "1b", 0.5, 0.5, 0], ["Au", "2g", 0, 0.5, 0.639], ["Al", "1c", 0.5, 0.5, 0.5], ["Al", "1d", 0, 0, 0.5], ["Al", "2g", 0, 0.5, 0.8723]], "relaxed_in": "r²SCAN", "starting_structure": "a calculated one from the Alexandria database"}, "ground_state": {"method": "r²SCAN", "program": "dft", "energy_above_hull_meV_per_atom": 69, "magnetic_order": "none"}, "notes_on_the_results": {"notes": ["The plasma frequency is 4.87 eV in the ab plane and 3.01 along c, with a root mean square of 4.34. On their own k-mesh, these sums have 0.51 states per eV and atom at the Fermi level.", "The resistivity times λ is 11.2 × 10⁻¹⁶ Ω m² in the ab plane and 31.9 along c, with a harmonic mean of 14.3."]}, "run_times": {"this_property": ["r²SCAN single point with band energies (10 atoms, 256 k-points, bands at 50 k-points): 23 s on 4 vCPUs (Intel Xeon).", "r²SCAN single point with band energies, 6 runs (10 atoms, 256 k-points): from 12 s (bands at 126 k-points) to 26 s (bands at 702 k-points) on 16 vCPUs, summing to 1.9 min.", "BoltzTraP2, band interpolation and Boltzmann transport, 4 runs (10 atoms, 7 bands): from 7 s (126 irreducible k-points) to 9 s (702 irreducible k-points) on 4 vCPUs (Intel Xeon), summing to 33 s.", "Together these used 34 vCPU-minutes."]}}